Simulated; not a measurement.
{"formula": "C11H14Cl3NO3", "space_group": "P2_1", "property": "relaxed structure and formation energy", "method": {"name": "r²SCAN+rVV10", "program": "dft", "known_error": "On molecular and organic crystals with hydrogen in our tests, none with a Hubbard U, it put 14 formation energies 0.1 eV per atom below their measured enthalpies, and made volumes 5% too small, on average. Its competing phases and elements may have used any of our builds. Put on one zero, their energies agreed within 0.13 meV per atom in nine of ten, but about one magnetic run in fifty ended in another state."}, "notes": ["The hull is built from a list of measured and predicted phases of these elements, in the same method. Most of those were relaxed by a learned potential and then loosely by DFT, which in a few left the potential's cell as it was.", "The formation energy leaves out zero-point energy, which matters with so much hydrogen, and in our tests those of compounds rich in N–H bonds lay 0.06 to 0.19 eV per atom below their measured enthalpies.", "The cohesive energy is relative to free atoms, and not to free molecules.", "An organic compound can lie far above the hull and still keep, since its bonds change only over high barriers.", "The groups are judged by their atoms' distances, and leave out bonds to metals.", "A label such as C1 counts that element's sites, in the structure's order.", "The formation energy is relative to graphite, H₂ molecules, O₂ molecules, N₂ molecules and Cl₂ molecules.", "Our list of phases has no other structure of this formula, so none was compared.", "In a crystal of molecules, the gap in r²SCAN+rVV10 was typically 35 to 45% narrower than by G₀W₀ in our tests."], "structure": {"cell": {"a": 8.826, "b": 6.64, "c": 12.205, "beta": 101.98}, "sites": [["C", "2a", 0.0253, 0, 0.3497], ["C", "2a", 0.0515, 0.8131, 0.3048], ["C", "2a", 0.0554, 0.2372, 0.8], ["C", "2a", 0.1246, 0.0729, 0.4453], ["C", "2a", 0.1326, 0.0369, 0.7863], ["C", "2a", 0.1802, 0.7004, 0.3566], ["C", "2a", 0.2539, 0.961, 0.4951], ["C", "2a", 0.2489, 0.2101, 0.1417], ["C", "2a", 0.282, 0.7755, 0.4501], ["C", "2a", 0.3697, 0.1344, 0.2446], ["C", "2a", 0.4963, 0, 0.2117], ["H", "2a", 0.0431, 0.1825, 0.9679], ["H", "2a", 0.0741, 0.5885, 0.6902], ["H", "2a", 0.0458, 0.9192, 0.761], ["H", "2a", 0.0937, 0.8468, 0.1006], ["H", "2a", 0.1012, 0.2178, 0.4796], ["H", "2a", 0.1108, 0.597, 0.1232], ["H", "2a", 0.1437, 0.3514, 0.8292], ["H", "2a", 0.2035, 0.5548, 0.323], ["H", "2a", 0.202, 0.0483, 0.7225], ["H", "2a", 0.2085, -0.0077, 0.865], ["H", "2a", 0.3343, 1.0173, 0.5681], ["H", "2a", 0.3108, 0.0394, 0.2959], ["H", "2a", 0.384, 0.6906, 0.4881], ["H", "2a", 0.4123, 0.4131, 0.2563], ["O", "2a", 0.1604, 0.0844, 0.0837], ["O", "2a", 0.2474, 0.396, 0.1263], ["O", "2a", 0.4389, 0.2986, 0.3067], ["N", "2a", 0.033, 0.7152, 0.1081], ["Cl", "2a", 0.3637, 0.4399, 0.6642], ["Cl", "2a", 0.4204, 0.7683, 0.1517], ["Cl", "2a", 0.4109, 0.63, 0.884]], "relaxed_in": "r²SCAN+rVV10", "before_relaxation": {"source": "a measured one from the Crystallography Open Database", "space_group": "P2_1", "cell": {"a": 9.213, "b": 6.662, "c": 12.514, "beta": 103.89}, "sites": [["C", "2a", 0.0182, 0, 0.345], ["C", "2a", 0.0421, 0.8177, 0.3], ["C", "2a", 0.0606, 0.2483, 0.8077], ["C", "2a", 0.1148, 0.0611, 0.4439], ["C", "2a", 0.1398, 0.0523, 0.8004], ["C", "2a", 0.1631, 0.7042, 0.3533], ["C", "2a", 0.2347, 0.9491, 0.493], ["C", "2a", 0.2369, 0.2255, 0.1462], ["C", "2a", 0.2566, 0.7746, 0.4484], ["C", "2a", 0.3612, 0.1462, 0.2431], ["C", "2a", 0.4797, 0.022, 0.2068], ["H", "2a", 0.019, 0.1861, 0.957], ["H", "2a", 0.0611, 0.5814, 0.6899], ["H", "2a", 0.0673, 0.9476, 0.778], ["H", "2a", 0.073, 0.8431, 0.107], ["H", "2a", 0.0962, 0.1809, 0.4764], ["H", "2a", 0.104, 0.6531, 0.124], ["H", "2a", 0.1367, 0.3521, 0.8324], ["H", "2a", 0.1814, 0.5803, 0.3249], ["H", "2a", 0.1995, 0.0645, 0.7476], ["H", "2a", 0.2031, 0.02, 0.8712], ["H", "2a", 0.3007, 0.9937, 0.557], ["H", "2a", 0.3143, 0.0614, 0.2894], ["H", "2a", 0.3384, 0.697, 0.4828], ["H", "2a", 0.3773, 0.4105, 0.2584], ["O", "2a", 0.1492, 0.1029, 0.0908], ["O", "2a", 0.233, 0.4066, 0.1311], ["O", "2a", 0.4302, 0.3082, 0.3068], ["N", "2a", 0.0269, 0.7279, 0.1081], ["Cl", "2a", 0.3778, 0.4564, 0.6778], ["Cl", "2a", 0.4066, 0.7945, 0.1461], ["Cl", "2a", 0.4426, 0.6532, 0.8877]]}}, "values": {"formation_energy_eV_per_atom": -0.323, "energy_above_hull_meV_per_atom": 234, "cohesive_energy_eV_per_atom": 4.54, "band_gap_eV": 4.41, "gap_is_direct": true, "least_direct_gap_eV": 4.41, "density_g_per_cm3": 1.49, "volume_Å3_per_atom": 10.93, "magnetic_order": "none", "covalent_groups_of_non_metals_per_formula_unit": {"C8H12N": 1, "C3H2Cl3O3": 1}, "dimensions_of_bonding": 0, "is_polar": true, "nearest_neighbours_Å": {"H–O": 0.98, "H–N": 1.03, "C–H": 1.08, "C–O": 1.25, "C–C": 1.39, "C–Cl": 1.77}, "neighbours": {"C1, C4, C6, C7 and C9": "1 H at 1.08 to 1.09 Å and 2 C at 1.39 to 1.40 Å (C–C–C 120 to 121°)", "C2": "3 C (2 at 1.40 and 1 at 1.51 Å)", "C3": "1 H at 1.09 Å, 1 N at 1.50 Å and 2 C at 1.51 and 1.52 Å", "C5": "3 H at 1.09 Å and 1 C at 1.52 Å", "C8": "2 O at 1.25 and 1.26 Å (126° apart) and 1 C at 1.55 Å", "C10": "1 H at 1.09 Å, 1 O at 1.39 Å and 2 C at 1.55 Å", "C11": "1 C at 1.55 Å and 3 Cl (1 at 1.77, 1 at 1.78 and 1 at 1.79 Å)", "H1 and H4": "1 N at 1.04 to 1.05 Å, facing 1 O at 1.70 to 1.71 Å (N–H···O 169°)", "H2, H3, H5, H7, H8, H9, H10, H11, H12 and H13": "1 C at 1.08 to 1.09 Å", "H6": "1 N at 1.03 Å, facing 1 O at 1.79 Å (N–H···O 171°)", "H14": "1 O at 0.98 Å, facing 1 O at 1.92 Å (O–H···O 121°)", "O1 and O2": "1 C at 1.25 to 1.26 Å", "O3": "1 H at 0.98 Å and 1 C at 1.39 Å", "N": "3 H (1 at 1.03, 1 at 1.04 and 1 at 1.05 Å) and 1 C at 1.50 Å", "Cl1, Cl2 and Cl3": "1 C at 1.77 to 1.79 Å"}, "lowest_mixture_of_other_formulas": [{"formula": "C", "share_of_atoms": 0.328}, {"formula": "(H3O)Cl", "space_group": "R3m", "share_of_atoms": 0.234, "formation_energy_eV_per_atom": -0.969, "structure_is_from": "the Materials Project"}, {"formula": "NH4Cl", "space_group": "P-43m", "share_of_atoms": 0.188, "formation_energy_eV_per_atom": -0.706, "structure_is_from": "the Materials Project"}, {"formula": "(H3O)Cl·2H2O", "space_group": "Cc", "share_of_atoms": 0.172, "formation_energy_eV_per_atom": -1.036, "structure_is_from": "the Materials Project"}, {"formula": "CH4", "space_group": "I-43m", "share_of_atoms": 0.078, "formation_energy_eV_per_atom": -0.258, "structure_is_from": "the Materials Project"}], "energy_above_that_mixture_meV_per_atom": 234}, "measured": ["Measured at 296 K: a = 9.213 Å, b = 6.662 Å, c = 12.514 Å and β = 103.89° (Takahashi et al., CrystEngComm, 2006; COD 7203266). The relaxed volume is 6.2% smaller. In the measured cell, the relaxed fractional coordinates put every atom but H within 0.30 Å of its measured place, and every H within 0.41 Å. A measured place of H is often rough, above all where it was found with X-rays, which hardly see H and put it too near the atom that it is bonded to."], "notes_on_the_results": {"notes": ["DFT reaches this structure both by itself and after a learned potential has taken the relaxation's first steps. No distortion of lower symmetry was looked for, except any that an order of spins or orbitals brings, so the crystal may be unstable against one.", "Its volume ends 6% smaller than in the measured structure from which it began. The calculation leaves out thermal and zero-point expansion.", "The strongest bonds, judged by their lengths, form separate C₈H₁₂N and C₃H₂O₃Cl₃ groups, and the shortest contact between those is H–O at 1.70 Å. Between atoms other than H it is O–N at 2.74 Å.", "No moments survive from a start with parallel spins.", "The band gap is direct, at the zone-boundary point k = (0.5, 0, −0.5). Here k is in the reciprocal axes of the conventional cell."]}, "run_times": {"relaxation_and_ground_state": ["The learned potential PET-MAD, first guess at the structure, which DFT may not use (64 atoms): 26 s on 4 vCPUs (Intel Xeon).", "r²SCAN+rVV10 single point, 2 runs (64 atoms, spin-polarised): 18 s (12 k-points) and 23 s (18 k-points) on 16 vCPUs (AMD EPYC).", "r²SCAN+rVV10 relaxation, 3 runs (64 atoms): from 19 s (60 k-points, 2 steps) to 49 s (12 k-points, 14 steps) on 16 vCPUs (AMD EPYC), summing to 1.8 min.", "r²SCAN+rVV10 single point with band energies, 2 runs (64 atoms, 18 k-points): 26 s (bands at 45 k-points) and 29 s (bands at 31 k-points) on 16 vCPUs (AMD EPYC).", "Together these used 55 vCPU-minutes."]}}